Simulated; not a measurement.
{"formula": "Ba2Si5N8", "space_group": "Pmn2_1", "property": "point defect", "of": {"defect": "Ba vacancy", "site": ["Ba", "2a", 0, 0.1201, 0]}, "method": {"name": "r²SCAN supercell at one k-point, searched from several starting structures in PBEsol, corrected for its size, and set against HSE06's band edges", "program": "VASP 6.6.1, with our DFT code for the band edges and the permittivity, and pydefect 0.10.1 for the correction", "known_error": "This sort of defect wasn't checked systematically, but donors' levels deeper than 0.1 eV were 0.4 eV from measured ones on average, and anion vacancies' 0.6 eV, and localised holes were up to 0.8 eV too deep; formation energies were 0.5 eV off for Schottky and Frenkel pairs, nearly all in halides, and a like calculation of neutral oxygen vacancies was 0.8 eV off."}, "notes": ["The remaining notes are on the crystal's structure and ground state.", "The gap in r²SCAN is typically 20 to 30% too narrow, by our tests."], "caution": "Some of these results are doubtful; see the notes after them.", "values": {"host_band_gap_eV": 4.13, "stable_charges": [2, -1, -2], "further_charges_may_be_stable": true, "transition_levels": [{"charges": "+2/-1", "above_valence_band_eV": 0.35, "below_conduction_band_eV": 3.78}, {"charges": "-1/-2", "above_valence_band_eV": 1.2, "below_conduction_band_eV": 2.93, "kind": "hole localised at the defect"}], "formation_energy_with_fermi_level_at_valence_band_top_eV": {"+2": 3.53, "0": 4.4, "-1": 4.58, "-2": 5.78}, "formation_energy_with_fermi_level_in_mid_gap_eV": 1.65, "growth_for_these_energies": {"favours_the_defect": "most", "chemical_potentials_from_elements_at_0_K_eV": {"Ba": -1.9}, "in_equilibrium_with": ["N₂ gas at 1000 K and 1 bar", "solid BaSi₇N₁₀ from the Materials Project"]}, "opposite_growth": {"chemical_potentials_from_elements_at_0_K_eV": {"Ba": -0.82}, "in_equilibrium_with": ["solid BaSiN₂ from the Materials Project", "solid Ba₃Si₄ from the Materials Project"], "adds_to_formation_energy_eV": 1.08}, "unpaired_electrons": {"+2": 0, "-1": 1, "-2": 0}, "capture_of_a_carrier": {"charge_before": -1, "captures": "electron", "zero_phonon_line_eV": 2.93, "relaxation_energy_eV": 0.82, "mean_phonon_energy_meV": 76, "huang_rhys_factor": 10.8, "classical_barrier_to_nonradiative_capture_eV": 1.37, "emission_peak_if_radiative_eV": 2.12, "emission_width_at_300_K_eV": 0.62}}, "structure": {"cell": {"a": 5.784, "b": 6.968, "c": 9.387}, "sites": [["Ba", "2a", 0, 0.1201, 0], ["Ba", "2a", 0, 0.1442, 0.3676], ["Si", "2a", 0, 0.5804, 0.9072], ["Si", "2a", 0, 0.6001, 0.4712], ["Si", "2a", 0, 0.9475, 0.6903], ["Si", "4b", 0.2493, 0.6639, 0.1887], ["N", "2a", 0, 0.4235, 0.6031], ["N", "2a", 0, 0.5818, 0.0973], ["N", "2a", 0, 0.8014, 0.8386], ["N", "2a", 0, 0.8242, 0.5327], ["N", "4b", 0.2383, 0.0947, 0.6982], ["N", "4b", 0.2469, 0.554, 0.3611]], "relaxed_in": "r²SCAN", "starting_structure": "a calculated one from the Materials Project"}, "ground_state": {"method": "r²SCAN", "program": "our DFT code", "energy_above_hull_meV_per_atom": 0, "magnetic_order": "none"}, "notes_on_the_results": {"notes": ["Charges from +2 to −2 were calculated, in a supercell of 120 atoms whose images lie 11.7 Å apart. There, at one mean-value k-point, away from Γ, VASP relaxed 36 defect structures with PBEsol, and then, with r²SCAN, the best at each charge that the defect held. A relaxation stops, often at its first step in the second functional, once it is predicted to gain under 4 meV more in the first or 8 meV in the second, and that gain is counted. One that runs out of steps may have up to 50 meV left. The size correction (after Kumagai and Oba) uses a static permittivity of 10.2 to 12.2 by axis. Of two sites it is on the one that is lowest at a charge of −2, by 0.05 eV in PBEsol. Its other charges were started only there, and on another site its levels may differ.", "Aligned by the mean electrostatic potential, HSE06's valence-band top lies 0.63 eV below r²SCAN's, and its conduction-band bottom 0.23 eV above r²SCAN's, whose gap is 3.27 eV with the supercell's settings. Unless it is said below, a deep level stays put while those edges move, so its depth changes by that edge's shift.", "The level (+2/−1) is where those two charges cross, but the charge +1 may be stable between them, since its electron might trap itself in so polar a crystal, and no distortion that would trap it was calculated. Whatever that state's energy, the charges +2 and 0 cross 0.43 eV above the valence-band top and 3.69 eV below the conduction-band bottom. At the level (−1/−2) the hole is localised on a pair of N that were 2.72 Å apart. Its energy is taken from the orbital that it empties, in the distorted cell with that orbital filled, since r²SCAN would spread it out, and moves with the valence-band top from r²SCAN to HSE06.", "At a charge of −2, its 9 nearest N (at first 2.69 to 3.16 Å away) move about 0.1 Å outwards, and its nearest Si (at first 3.15 Å away) moves by under 0.05 Å on average. At a charge of +2, one Ba atom nearby moves 1.1 Å, to lie between two empty sites, and then has 8 N at 2.75 to 3.31 Å and 3 Si at 3.26 to 3.34 Å, and two N have formed a bond of 1.26 Å. At a charge of −1 the defect has the localised hole. It is shared by two N, which close from 2.72 to 2.52 Å and hold 46% and 33% of its orbital.", "At a charge of 0 it or the atoms near it can rearrange, but the best such structure that was found misses being stable by 0.17 eV where it comes nearest: its 9 nearest N (at first 2.69 to 3.16 Å away) move about 0.05 Å outwards, and its nearest Si (at first 3.15 Å away) moves about 0.1 Å outwards, and two N have formed a bond of 1.65 Å.", "At a charge of −1 the defect can capture an electron from the conduction-band bottom, which frees 2.93 eV. The atoms then move, by 2.0 amu^½ Å in mass-weighted distance, and give 0.82 eV to phonons, so the emission peaks at 2.12 eV. Of that relaxation, 0.19 eV is the correction for the cell's size, mostly for the ions' polarisation beyond it. The motion and its forces are only those within the cell. By the forces that set off that motion, the phonons' mean energy is 76 meV, and so the Huang–Rhys factor is 11. That makes the band 0.59 eV wide at half its height in the cold, and 0.62 eV at 300 K. The two states' parabolas cross 1.4 eV up, which is the classical barrier to capture without light. Any error in HSE06's gap passes into these energies. Stiff modes rule the phonons' mean energy, so the Huang–Rhys factor is a lower bound. In our tests in GaN, this method's emission peaks were 0.15 to 0.9 eV too low.", "At a charge of 0 at least one starting structure didn't settle, or rearranged the whole cell, and is left out. At a charge of 0 or above, the vacancy's holes can bond the anions around it in many ways. So further starting structures brought those anions together, or moved one towards the empty site. The most promising new structures, if any, were also relaxed in r²SCAN, and count where it finds them clearly lower. A still lower one isn't ruled out.", "These further numbers aren't settled. A state at a charge of +1 isn't counted, since this method can't put a further, loosely held hole on the same footing as the trapped first one. If it is counted, then by r²SCAN's own states, at +2, +1, 0, −1 and −2, without the trapped one, the metastable (+2/+1) lies 0.79 eV above the valence-band top. A carrier in a wide orbital is counted from its band edge there, and moves with it from r²SCAN to HSE06. The energy of so spread a hole depends on the cell. At its one k-point, the perfect crystal's highest filled level lies 0.00 eV below the valence-band top.", "By this method a hole also traps itself in the perfect crystal, by 0.42 eV, so no more than the rest of its depth binds it to the defect.", "N₂ is taken as no richer than at 1000 K and 1 bar, and all else is at 0 K. With the Fermi level less than 1.24 eV below the conduction-band bottom its energy is below zero, so it would form until it had pushed the Fermi level back.", "Only the nearest neighbours are listed, so longer bonds may be left out. HSE06 often makes so wide a gap too narrow, by a few tenths of an eV or, in the widest, by over 2 eV, so levels may lie further from one edge or both than is given, and one just inside the true gap may be missed. The edges' error also passes into the formation energies of charged states, and of those with a shallow or localised carrier."]}, "run_times": {"this_property": ["Our DFT code, r²SCAN single point (30 atoms, 24 k-points): 14 s on 4 vCPUs (AMD EPYC).", "Our DFT code, HSE06 single point with band energies (30 atoms, 18 k-points, bands at 2 k-points): 1.9 min on 16 vCPUs (AMD EPYC).", "Our DFT code, r²SCAN single point with band energies (30 atoms, 75 k-points, bands at 4 k-points): 9 s on 16 vCPUs (AMD EPYC).", "Our DFT code, r²SCAN DFPT Γ-point phonons, permittivity and Born charges with their ground state (30 atoms, 24 k-points, further k-points of its own for the field's response): 82 s on 16 vCPUs (AMD EPYC).", "pydefect, finite-size charge corrections, 34 runs: 2 to 10 s each on 4 vCPUs (AMD EPYC), summing to 2.1 min.", "Its runs, timed or not, include those on the perfect crystal, and any on an element, but not those behind its hull of competing phases."]}}